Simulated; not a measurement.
{"formula": "Ag3AmS3", "space_group": "R-3", "property": "magnetic ground state among collinear orders", "method": {"name": "r²SCAN", "program": "dft", "known_error": "On compounds of Ce, Yb and the actinides in our tests, it told rightly whether a magnet has a net moment or is an antiferromagnet in 29 of 41, and gave moments to 30 of 43 that have no magnetic order."}, "notes": ["The moments are spins alone, and a site's is that within a sphere whose radius is about 0.4 of its atom's shortest bond.", "The values with spin–orbit coupling rest on a further run, with no atom moved and the spins started along c. All the others leave it out.", "The polarisation is averaged over about 0.1 eV.", "Nearly all the compounds of Am from which the hull is built are copies of like elements' compounds, so a missing competing phase is likelier than usual.", "A partly filled 5f shell has several states in r²SCAN, and a calculation can end in one that is up to 0.1 eV per atom above the lowest, with another gap and another ranking of the magnetic orders. In our tests against measurement, r²SCAN bound trivalent americium too weakly, by about 0.8 eV for each Am atom, and tetravalent by 0.4. So it can make americium divalent where it really isn't.", "The moments on americium are the spins alone, without the orbital moment. In trivalent americium, the usual kind, the orbital moment cancels the spin, so americium may really have no moment.", "r²SCAN can give a metal moments that are too large, or that the real one lacks, and can choose the wrong order."], "caution": "Some of these results are doubtful; see the notes after them.", "structure": {"cell": {"a": 7.249, "c": 20.314}, "sites": [["Ag", "18f", 0.0029, 0.3187, 0.1231], ["Am", "6c", 0, 0, 0.3338], ["S", "18f", 0.002, 0.3522, 0.9231]], "relaxed_in": "r²SCAN", "starting_structure": "a guess, made by putting other elements into another crystal's structure, with its cell estimated from like compounds, by learned potentials and a fit to DFT's volumes"}, "values": {"magnetic_order": "ferromagnetic", "kind_of_order_is_decided_in_this_method": true, "net_moment_μB_per_formula_unit": 6.0, "magnetisation_T": 0.45, "site_moments_μB": {"Am": 6.0, "S": -0.09}, "spin_polarisation_at_fermi_level_percent": 100, "whole_band_gap_of_the_insulating_spin_eV": 1.63, "with_spin_orbit": {"sizes_of_spin_moments_μB": {"Am": 5.76}, "net_spin_moment_μB_per_formula_unit": 5.85}, "without_it_on_the_same_k_points": {"sizes_of_spin_moments_μB": {"Am": 6.0}, "net_spin_moment_μB_per_formula_unit": 6.0}, "list_of_orders": [{"order": "parallel spins", "energy_meV_per_magnetic_atom": 0}, {"order": "spins opposed in none of the Am–Am pairs at 4.19 Å and half at 6.75 Å", "energy_meV_per_magnetic_atom": 17.8}, {"order": "spins opposed in none of the Am–Am pairs at 4.19 Å and all at 6.75 Å", "energy_meV_per_magnetic_atom": 27}, {"order": "spins opposed in 1/3 of the Am–Am pairs at 4.19 Å and none at 6.75 Å", "energy_meV_per_magnetic_atom": 47}, {"order": "spins opposed in all of the Am–Am pairs at 4.19 Å and none at 6.75 Å", "energy_meV_per_magnetic_atom": 82}]}, "ground_state": {"method": "r²SCAN", "program": "dft", "energy_above_hull_meV_per_atom": 23}, "notes_on_the_results": {"notes": ["By their coarse meshes of k-points, the list's energies can be several meV off.", "This is the lowest state found from 13 collinear starts. The list's distances and energies, per Am, are from rougher runs with fewer k-points, on the structure relaxed from parallel spins. With the two compared states relaxed and with the full k-points, the best other state of short period (spins opposed in none of the pairs at 4.19 Å and all at 6.75 Å) lies 19.6 meV per Am higher. An order that turns over less often, as with two layers up and two down, or unevenly, as with one spin in four, lies closer to parallel spins, at +17.0 meV per Am with the full k-points, but isn't counted as the best other state. The list leaves out further states, from +50 up.", "It is a half-metal, with its gap in the minority spin. r²SCAN puts the filled 5f levels of americium too high and the empty ones too low, which can close a gap, and then makes its magnetic order and spin polarisation unreliable.", "Spin–orbit coupling takes the ground state's density of states at the Fermi level from 0.45 to 0.59 per eV per atom."]}}